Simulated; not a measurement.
{"material": "amorphous Al₂₉Si₂₈Y₂₆Ta₁₇ oxide", "family": "silicate, aluminate and oxynitride glasses", "design": {"Al": 29, "Mg": 0, "Sr": 0, "La": 0, "Y": 26, "Sc": 0, "Ta": 17, "Ti": 0, "nitrogen": 0}, "nominal_atomic_percent": {"Al": 10.32, "Si": 9.96, "Y": 9.25, "Ta": 6.05, "O": 64.41}, "method": "A learned potential (a NEP fitted to r²SCAN) cooled 16 melts of about 400 atoms from 3515 K at 7 K/ps in LAMMPS. Anions were kept from pairing in the melts, and any percentage of N in the name is of the anions. The densities and neighbours are the potential's, at 300 K, over the 16 that stayed amorphous. The mean coordination counts the anions around a cation, which lie within 2.4 Å of Al, 2.1 Å of Si, 2.6 Å of Ta and 3 Å of Y. The neighbours are counted in the same way. The rest are means over small cells, which the potential quenched faster. r²SCAN in the DFT code relaxed the atoms without spin, in a cell whose volume the potential had set, and HSE06 was run on the result. A gap lies between a cell's highest filled and lowest empty levels at Γ, so tail and defect states count. The formation energy is from the elements' crystals and O₂ and N₂ molecules, with no correction. The quench is many orders of magnitude faster than any real melt's, and the glass has no hydrogen or pores, so a deposited film may be denser or lighter. This composition may crystallise or unmix when it is really melted.", "check_against_measurements": {"summary": "This method's density was compared with 56 measurements on bulk silicate, aluminate and oxynitride glasses, of which 23 were new after the potential's last refit. It was 4% low on average and 11% low at worst, in the only glass with Ta, and a change between two glasses was off by 3.7% (root mean square). Only one glass had Ti, and every one with nitrogen also had Mg, Sr, Sc, Y or La. The number density is the same quantity over the known mean mass, so it has the same errors. No deposited film was compared, and nor was any gap, formation energy or coordination number.", "properties": {"density": {"bar": "met", "least_change_taken_as_resolved": "8%"}, "number density": {"bar": "met", "least_change_taken_as_resolved": "8%"}}}, "density_g_per_cm3": {"mean": 4.358, "standard_error": 0.017}, "atoms_per_nm3": {"mean": 74.838, "standard_error": 0.297}, "mean_coordination": {"mean": 5.074, "standard_error": 0.015}, "formation_energy_ev_per_atom": {"mean": -3.219, "standard_error": 0.005}, "r2scan_gap_ev": {"mean": 4.06, "standard_error": 0.145}, "hse06_gap_ev": {"mean": 5.227, "standard_error": 0.146}, "each_glass_density_g_per_cm3": [4.334, 4.41, 4.307, 4.313, 4.254, 4.38, 4.317, 4.478, 4.382, 4.444, 4.42, 4.323, 4.31, 4.431, 4.253, 4.377], "neighbours": {"Al": {"O": {"number": 4.308, "distance_angstrom": 1.804}}, "Si": {"O": {"number": 4.002, "distance_angstrom": 1.634}}, "Ta": {"O": {"number": 5.576, "distance_angstrom": 1.994}}, "Y": {"O": {"number": 6.752, "distance_angstrom": 2.379}}}, "small_cells": {"asked": 6, "relaxed": 6, "with_hse06": 6, "whose_relaxation_ended_early": 0, "with_crystalline_order": 0}, "run_times": ["a learned potential's quench at 7 K/ps in LAMMPS, 4 melts to a run, 4 runs (399 atoms): 3,452 to 3,499 s each on 4 vCPUs (AMD EPYC).", "a learned potential's quench of 6 small cells in LAMMPS (79 atoms): 179 s on 4 vCPUs (AMD EPYC).", "r²SCAN relaxation, 6 runs (78 to 81 atoms): 32 to 121 s each on 16 vCPUs (AMD EPYC, Intel Xeon).", "r²SCAN single point, 6 runs (78 to 81 atoms): 6 to 10 s each on 16 vCPUs (AMD EPYC).", "HSE06 single point, 6 runs (78 to 81 atoms): 15 to 25 s each on 16 vCPUs (AMD EPYC, Intel Xeon)."]}